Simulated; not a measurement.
{"formula": "KNaFeSi4O10", "space_group": "P-1", "property": "refractive index and optical absorption", "method": {"name": "r²SCAN+U by independent particles, moved to HSE06's gap, without excitons, local fields, phonons or spin–orbit coupling", "program": "dft", "known_error": "We have no test on magnets, and in our tests on 54 other crystals with direct gaps over 1.2 eV, it missed the refractive index measured below the gap by 3% on average."}, "notes": ["In a magnet one shift for all transitions is crude, and those within an ion's own shell, which colour many such crystals, are missing.", "The onsets share the error of HSE06's gap. In our tests on 44 magnetic insulators of 3d metals, HSE06 missed the measured gap, mostly an edge of absorption, by 0.7 eV on average, and was usually too wide.", "The remaining notes are on the crystal's structure and ground state.", "In our tests on oxides, the gap in r²SCAN with a U missed measured ones by 0.5 eV on average, and was about as often too wide as too narrow.", "r²SCAN+U can choose the wrong magnetic order, or give one to a crystal that really has none."], "caution": "Some of these results are doubtful; see the notes after them.", "structure": {"cell": {"a": 6.99, "b": 8.118, "c": 9.952, "alpha": 104.68, "beta": 101.24, "gamma": 114.37}, "sites": [["K", "2i", 0.1742, 0.3067, 0.0096], ["Na", "2i", 0.2485, 0.7823, 0.4093], ["Fe", "2i", 0.2503, 0.1992, 0.5918], ["Si", "2i", 0.1024, 0.8674, 0.7283], ["Si", "2i", 0.2537, 0.5847, 0.7849], ["Si", "2i", 0.3275, 0.1278, 0.2709], ["Si", "2i", 0.424, 0.8051, 0.1316], ["O", "2i", 0.0853, 0.908, 0.5797], ["O", "2i", 0.0865, 0.6561, 0.7115], ["O", "2i", 0.0946, 0.1296, 0.2079], ["O", "2i", 0.147, 0.355, 0.7173], ["O", "2i", 0.2789, 0.9175, 0.1592], ["O", "2i", 0.2925, 0.648, 0.9618], ["O", "2i", 0.3323, 0.0372, 0.8639], ["O", "2i", 0.3941, 0.1458, 0.4377], ["O", "2i", 0.4371, 0.6981, 0.2427], ["O", "2i", 0.4934, 0.6991, 0.7651]], "relaxed_in": "r²SCAN+U (U = 2.5 eV on Fe)", "starting_structure": "a measured one from the Crystallography Open Database"}, "values": {"refractive_index_at_long_wavelengths": 1.57, "electronic_permittivity": 2.46, "refractive_index_at_589_nm": 1.58, "refractive_index_at_589_nm_by_polarisation": {"at 53° from b": 1.58, "at 28° from a": 1.58, "at 32° from c": 1.59}, "birefringence_at_long_wavelengths": 0.013, "birefringence_at_589_nm": 0.014, "abbe_number": 57, "onset_of_direct_absorption_at_1_per_μm_eV": 5.62, "onset_above_band_gap_eV": 2.43, "onset_of_direct_absorption_at_10_per_μm_eV": 6.94, "direct_absorption_at_589_nm_per_μm": 0, "efficiency_of_an_ideal_solar_cell_0.5_μm_thick_by_direct_absorption_percent": 0.2}, "measured": ["Measured: refractive index 1.56 (fenaksite, at 589 nm, middle principal value, natural sample).", "Measured: refractive index 1.567 (fenaksite, at 589 nm, greatest principal value, natural sample)."], "ground_state": {"method": "r²SCAN+U", "program": "dft", "energy_above_hull_meV_per_atom": 0, "magnetic_order": "ferromagnetic", "kind_of_order_is_decided_in_this_method": false}, "notes_on_the_results": {"notes": ["Every transition is moved up by 0.52 eV, which makes the least direct gap 3.19 eV, as in HSE06. That is also its band gap, to within 0.02 eV.", "The transition across r²SCAN+U's least direct gap, at Γ, is weak: its Kane energy 2|p|²/m is 0.01 eV, as a mean over polarisations. No transition at that point up to 3.0 eV higher has a mean Kane energy of 1 eV.", "Direct absorption that is under 1 per μm, but can still matter in a thick piece, begins at the least direct gap of 3.19 eV.", "Some polarisation reaches 1 per μm at 4.47 eV, but from 4.79 to 5.51 eV none does, and only at 5.83 eV do they all. The first polarisation lies at 44° from a and the last at 32° from b, 85° apart. In between, the strongest absorption falls back to 0.28 per μm, at 4.85 eV.", "Sunlight (AM1.5G) offers 1.1 mA/cm² above the band gap of 3.19 eV, of which a film 500 nm thick on a mirror, with no reflection at its front, absorbs 0.1. With only the radiative loss of a perfect absorber with that gap, a film's efficiency would be 0.2%.", "A weaker band lies below the main absorption, and the onset at 1 per μm may be either's.", "The remaining notes are on the crystal's structure and ground state.", "The lowest calculated mixture of competing phases rests on the fitted energy of Fe, with which that metal's compounds are usually off by 0.1 eV for each of its atoms, and seldom by over 0.3. Alloys and other metal-rich compounds of Fe are left out in r²SCAN+U, and one of them might lower the mixture.", "The magnetic order is undecided, since the lowest states are too close to rank with confidence."]}, "run_times": {"this_property": ["HSE06 single point with band energies (34 atoms, 18 k-points, bands at 6 k-points, spin-polarised): 2.0 min on 16 vCPUs (AMD EPYC).", "r²SCAN+U single point with independent-particle optics, 2 runs (34 atoms, 96 k-points, spin-polarised): 5.7 min (1 k-point for the optics, 63 empty bands) and 27 min (111 empty bands) on 16 vCPUs (AMD EPYC).", "Together these used 9.3 vCPU-hours."]}}